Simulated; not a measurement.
{"formula": "TaCuGe2", "space_group": "P4/nmm", "property": "Bader charges", "method": {"name": "r²SCAN, with Bader's analysis of the density", "program": "our DFT code", "known_error": "In our tests on over 100 crystals, our DFT code's and VASP's mean charges of an element differed by 0.01 e in the median, and by about 0.3 e at most, in perchlorates, where our DFT code's match a calculation with all the electrons."}, "notes": ["Sites are numbered by element in the order of the structure's list, and are given only where an element's atoms differ by 0.05 e or more.", "A Bader charge is not an oxidation state: in a salt it's usually smaller, and in an alloy it also counts how the atoms share the space.", "Our own script averages the atoms' charges, and gives any maximum of the density on a bond between two like atoms of a non-metal or metalloid to those atoms.", "Electrons between the atoms, as in an electride, count as an atom's unless the density has a maximum there.", "The values leave out spin–orbit coupling."], "structure": {"origin_choice": 2, "cell": {"a": 3.67, "c": 8.945}, "sites": [["Ta", "2c", 0.25, 0.25, 0.2726], ["Cu", "2a", 0.75, 0.25, 0], ["Ge", "2b", 0.75, 0.25, 0.5], ["Ge", "2c", 0.25, 0.25, 0.816]], "relaxed_in": "r²SCAN", "starting_structure": "a calculated one from the Alexandria database"}, "values": {"mean_charges_e": {"Ta": 1.16, "Cu": -0.08, "Ge": -0.54}, "charges_of_unlike_sites_e": {"Ge1": -0.42, "Ge2": -0.66}, "mean_basin_volumes_Å3": {"Ta": 14.7, "Cu": 12.0, "Ge": 16.8}}, "ground_state": {"method": "r²SCAN", "program": "our DFT code", "energy_above_hull_meV_per_atom": 25, "magnetic_order": "none"}, "run_times": {"this_property": ["Our DFT code, r²SCAN single point with Bader charges (8 atoms, 726 k-points): 28 s on 4 vCPUs (AMD EPYC)."]}}